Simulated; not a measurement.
{"formula": "K3FeO3", "space_group": "C2/m", "property": "magnetocrystalline anisotropy and orbital moments", "method": {"name": "r²SCAN with spin–orbit coupling, in the projected form, by second variation", "program": "dft", "known_error": "On insulators with first-row d³ or high-spin d⁵ ions in our tests, it missed the measured anisotropy by up to 0.35 meV per magnetic atom. On eight of those in the DFT code, second variation missed by up to 0.13 meV, which was half of that crystal's measured value, and gave the wrong sign for one with a tiny anisotropy. r²SCAN has no unique form for spins that can tilt. On 60 random magnets with small cells, in the DFT code but with older PAW data and coarser k-meshes, the spin–orbit part in its multicollinear form, which we trust less, differed from the projected form's by a median of 21%, and had the other sign for 6. In the projected form, second variation came within 10% of self-consistent runs for 56 of the 58 of those that had both."}, "notes": ["These values belong to the calculated collinear order, which may well not be the real one, and another order would have others.", "The anisotropy is for 0 K, and includes the dipolar energy. We haven't tested the orbital moments against measurements.", "An element's sites are numbered as they come in the structure.", "The remaining notes are on the crystal's structure and ground state.", "A real form can lie above another if it is made at high pressure or temperature. DFT can also misrank two forms, as r²SCAN puts rutile above anatase, and hcp Co above bcc.", "In our tests on oxides, the gap in r²SCAN with a U missed measured ones by 0.5 eV on average, and was about as often too wide as too narrow.", "r²SCAN+U can choose the wrong magnetic order, or give one to a crystal that really has none."], "caution": "Some of these results are doubtful; see the notes after them.", "structure": {"cell": {"a": 7.137, "b": 11.074, "c": 6.473, "beta": 102.05}, "sites": [["K", "4g", 0, 0.1885, 0], ["K", "4h", 0, 0.2606, 0.5], ["K", "4i", 0.3736, 0, 0.1457], ["Fe", "4i", 0.1702, 0, 0.6436], ["O", "4i", 0.0978, 0, 0.3353], ["O", "8j", 0.2057, 0.3624, 0.2344]], "relaxed_in": "r²SCAN+U (U = 2.5 eV on Fe)", "starting_structure": "a measured one from the Crystallography Open Database"}, "values": {"anisotropy_constant_MJ_per_m3": 0.03, "anisotropy_energy_meV_per_magnetic_atom": 0.023, "easy_axis": "[1 0 −0.52]", "hard_axis": "b", "direction_is_clear_of_the_known_error": false, "orbital_moments_μB": {"spins along [1 0 −0.52]": {"Fe": 0.017, "O2": 0.003}, "spins along [0.56 0 1]": {"Fe": 0.017, "O2": 0.002}}}, "ground_state": {"method": "r²SCAN+U", "program": "dft", "energy_above_hull_meV_per_atom": 10, "magnetic_order": "antiferromagnetic"}, "notes_on_the_results": {"notes": ["In the calculated order, spins are opposed in all of the Fe–Fe pairs at 2.73 Å. The real crystal's pattern can be another.", "Spin–orbit coupling is added to the collinear state by second variation. In r²SCAN the spin moments within atomic spheres are Fe ±3.52, O2 ±0.24 μB. This calculation leaves out the U, so its moments and gap differ from the ground state's. Without spin–orbit coupling, and on a rough k-mesh, the gap is about 2.1 eV.", "The easiest direction comes out as [1 0 −0.52]. Spins along [0.56 0 1] cost 0.0233 meV per magnetic atom more, and along b, the hardest, 0.0870. The barrier between the first two is K = 0.0298 MJ/m³. K is less than semilocal functionals usually miss by in an insulator, so which direction is easier isn't settled.", "In meV per magnetic atom, the energy along [0.56 0 1] less that along [1 0 −0.52] is made of −0.0005 from spin–orbit coupling in second variation and +0.0238 from the dipolar fields between the atoms (without a sample's shape). Half the change in each element's spin–orbit energy is K −0.0010, Fe −0.0250, O +0.0232. That splits what two elements cause together equally between them, and would add up to the first part if second order were exact.", "Orbital moments are means over a site's atoms, projected on orthogonalised (Löwdin) atomic orbitals, in second variation, and positive where parallel to the atom's spin.", "The elements' parts nearly cancel, so second variation may be far off a self-consistent result.", "The dipolar part is summed over the spin density of the run without spin–orbit coupling. It leaves out each atom's field on itself, taking an atom to be all the points that lie nearest to it. With touching spheres as the atoms, it would be +0.0352 meV per magnetic atom, in place of +0.0238.", "In its projected form, r²SCAN sees the spin density only along the direction that is being tested, so a tilt of the spins away from that direction has no exchange field.", "The finest k-mesh has 288 points, with a smearing of 0.05 eV. The directions are compared by their free energies at that smearing. The PAW data and the cutoff, of 594 eV, are the defaults of the DFT code.", "The remaining notes are on the crystal's structure and ground state.", "The crystal lies 10 meV per atom above another structure of this formula, one built by analogy in space group Cmc2_1."]}, "run_times": {"this_property": ["r²SCAN single point (14 atoms, 36 k-points, spin-polarised): 32 s on 4 vCPUs (Intel Xeon).", "NumPy and SciPy, dipolar sum over the spin density: 15 s on 4 vCPUs (Intel Xeon).", "r²SCAN single point with force-theorem magnetic anisotropy, continued from the converged state, 2 runs (14 atoms, 36 k-points, spin-polarised): 83 s and 4.5 min (288-point k-mesh for the non-self-consistent bands) on 4 vCPUs (Intel Xeon).", "Together these used 27 vCPU-minutes."]}}